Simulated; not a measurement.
{"formula": "Ba4Zn2Al3", "space_group": "C2/m", "property": "magnetic ground state among collinear orders", "method": {"name": "r²SCAN", "program": "dft", "known_error": "On metals with no moment on V to Ni or in an f shell in our tests, it told rightly whether a magnet has a net moment or is an antiferromagnet in 4 of 7, gave moments to 7 of 18 that have no magnetic order, and made weak magnets' moments several times too large. Its competing phases and elements may have used any of our builds. Put on one zero, their energies agreed within 0.13 meV per atom in nine of ten, but about one magnetic run in fifty ended in another state."}, "notes": ["The moments are spins alone, and a site's is that within a sphere whose radius is about 0.4 of its atom's shortest bond.", "A label such as Ba1 counts that element's sites, in the structure's order."], "caution": "Some of these results are doubtful; see the notes after them.", "values": {"magnetic_order": "antiferromagnetic", "kind_of_order_is_decided_in_this_method": true, "net_moment_μB_per_formula_unit": 0.0, "site_moments_μB": {"Ba1": [0.05, -0.05]}, "list_of_orders": [{"order": "the ground state's order", "energy_meV_per_magnetic_atom": -13.3}, {"order": "no moments", "energy_meV_per_magnetic_atom": 0}]}, "structure": {"cell": {"a": 17.439, "b": 4.34, "c": 8.005, "beta": 106.06}, "sites": [["Ba", "4i", 0.2418, 0, 0.1975], ["Ba", "4i", 0.4208, 0, 0.6069], ["Zn", "4i", 0.4137, 0, 0.0413], ["Al", "2a", 0, 0, 0], ["Al", "4i", 0.088, 0, 0.7726]], "relaxed_in": "r²SCAN", "starting_structure": "a calculated one from the Alexandria database"}, "ground_state": {"method": "r²SCAN", "program": "dft", "energy_above_hull_meV_per_atom": 50}, "notes_on_the_results": {"notes": ["By their coarse meshes of k-points, the list's energies can be several meV off.", "Spins are parallel out to 4.34 Å, and opposed in all of the Ba1–Ba1 pairs at 5.24 Å and in none at 7.28 Å. Only some starts reach its moments, and DFT often gives such a metal moments that the real one lacks, so this one's may not be real.", "This is the lowest state found from seven collinear starts. The list's distances and energies, per magnetic atom, are from rougher runs with fewer k-points, on the structure relaxed from parallel spins. With the full k-points, and relaxed only where that promised a gain, this state lies 13.3 meV per magnetic atom below the state without moments. Relaxing this order promised next to no gain, so its structure is the one to which the parallel start relaxed. The atoms that count as magnetic here are half of the Ba."]}}